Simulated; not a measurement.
{"formula": "C8H11N3O4", "space_group": "P2_1", "property": "electric field gradients and quadrupole couplings", "method": {"name": "r²SCAN+rVV10", "program": "dft", "known_error": "In our tests on 74 crystals, 83 quadrupole couplings of various elements lay typically 10% from the measured ones, and within 25% four times in five, though small ones can be far off."}, "notes": ["The gradients are for atoms at rest. Vzz is the tensor's principal value of largest size. A coupling is the size of eQVzz/h, for the isotope's tabulated quadrupole moment Q (Stone, IAEA, INDC(NDS)-0833, 2021). A site's number counts its element's sites in the structure's order.", "Our tests had no ²H, and no ¹⁴N in a molecule. Where water or a CH₃, NH₃ or NH₄ group turns, a measured coupling is an average, and can be far smaller.", "The remaining notes are on the crystal's structure and ground state.", "In a crystal of molecules, the gap in r²SCAN+rVV10 was typically 35 to 45% narrower than by G₀W₀ in our tests."], "caution": "Some of these results are doubtful; see the notes after them.", "structure": {"cell": {"a": 8.323, "b": 5.181, "c": 10.427, "beta": 102.2}, "sites": [["C", "2a", 0.1182, 0, 0.1978], ["C", "2a", 0.1443, 0.0314, 0.6394], ["C", "2a", 0.216, 0.8011, 0.1423], ["C", "2a", 0.2205, 0.1957, 0.8539], ["C", "2a", 0.2391, 0.2139, 0.5954], ["C", "2a", 0.3057, 0.5961, 0.2347], ["C", "2a", 0.322, 0.3798, 0.8176], ["C", "2a", 0.3321, 0.392, 0.6824], ["H", "2a", 0.0643, 0.8874, 0.7996], ["H", "2a", 0.0717, 0.8891, 0.5765], ["H", "2a", 0.1334, 0.7062, 0.06], ["H", "2a", 0.1823, 0.8097, 0.3538], ["H", "2a", 0.2014, 0.1833, 0.9533], ["H", "2a", 0.2437, 0.2214, 0.4926], ["H", "2a", 0.308, 0.9026, 0.0999], ["H", "2a", 0.3965, 0.5317, 1.0019], ["H", "2a", 0.4183, 0.5796, 0.5412], ["H", "2a", 0.4511, 0.7113, 0.8796], ["H", "2a", 0.493, 0.7049, 0.698], ["O", "2a", 0.048, 0.1763, 0.1288], ["O", "2a", 0.1109, 0.9765, 0.321], ["O", "2a", 0.2852, 0.5908, 0.3521], ["O", "2a", 0.3949, 0.4443, 0.188], ["N", "2a", 0.1372, 0.0245, 0.7666], ["N", "2a", 0.4168, 0.5377, 0.909], ["N", "2a", 0.429, 0.5646, 0.6396]], "relaxed_in": "r²SCAN+rVV10", "starting_structure": "a measured one from the Crystallography Open Database"}, "values": {"sites": {"C1": {"Vzz_1e21_V_per_m2": 4.02, "asymmetry": 0.63}, "C2": {"Vzz_1e21_V_per_m2": -2.75, "asymmetry": 0.51}, "C3": {"Vzz_1e21_V_per_m2": 0.9, "asymmetry": 0.41}, "C4": {"Vzz_1e21_V_per_m2": -2.1, "asymmetry": 0.03}, "C5": {"Vzz_1e21_V_per_m2": 1.85, "asymmetry": 0.49}, "C6": {"Vzz_1e21_V_per_m2": 3.85, "asymmetry": 0.27}, "C7": {"Vzz_1e21_V_per_m2": -1.97, "asymmetry": 0.62}, "C8": {"Vzz_1e21_V_per_m2": 2.85, "asymmetry": 0.84}, "H1": {"Vzz_1e21_V_per_m2": 2.38, "asymmetry": 0.2, "isotope": "2H", "quadrupole_coupling_size_MHz": 0.165, "highest_NQR_line_MHz": 0.132}, "H2": {"Vzz_1e21_V_per_m2": 2.84, "asymmetry": 0.09, "isotope": "2H", "quadrupole_coupling_size_MHz": 0.196, "highest_NQR_line_MHz": 0.151}, "H3": {"Vzz_1e21_V_per_m2": 2.59, "asymmetry": 0.05, "isotope": "2H", "quadrupole_coupling_size_MHz": 0.179, "highest_NQR_line_MHz": 0.136}, "H4": {"Vzz_1e21_V_per_m2": 1.19, "asymmetry": 0.4, "isotope": "2H", "quadrupole_coupling_size_MHz": 0.082, "highest_NQR_line_MHz": 0.07}, "H5": {"Vzz_1e21_V_per_m2": 2.76, "asymmetry": 0.12, "isotope": "2H", "quadrupole_coupling_size_MHz": 0.19, "highest_NQR_line_MHz": 0.148}, "H6": {"Vzz_1e21_V_per_m2": 2.81, "asymmetry": 0.08, "isotope": "2H", "quadrupole_coupling_size_MHz": 0.194, "highest_NQR_line_MHz": 0.149}, "H7": {"Vzz_1e21_V_per_m2": 2.6, "asymmetry": 0.06, "isotope": "2H", "quadrupole_coupling_size_MHz": 0.18, "highest_NQR_line_MHz": 0.138}, "H8": {"Vzz_1e21_V_per_m2": 3.23, "asymmetry": 0.18, "isotope": "2H", "quadrupole_coupling_size_MHz": 0.223, "highest_NQR_line_MHz": 0.177}, "H9": {"Vzz_1e21_V_per_m2": 3.41, "asymmetry": 0.17, "isotope": "2H", "quadrupole_coupling_size_MHz": 0.236, "highest_NQR_line_MHz": 0.187}, "H10": {"Vzz_1e21_V_per_m2": 3.54, "asymmetry": 0.2, "isotope": "2H", "quadrupole_coupling_size_MHz": 0.244, "highest_NQR_line_MHz": 0.196}, "H11": {"Vzz_1e21_V_per_m2": 2.93, "asymmetry": 0.22, "isotope": "2H", "quadrupole_coupling_size_MHz": 0.202, "highest_NQR_line_MHz": 0.163}, "O1": {"Vzz_1e21_V_per_m2": -12.8, "asymmetry": 0.38, "isotope": "17O", "quadrupole_coupling_size_MHz": 7.9, "highest_NQR_line_MHz": 2.31}, "O2": {"Vzz_1e21_V_per_m2": 10.6, "asymmetry": 0.01, "isotope": "17O", "quadrupole_coupling_size_MHz": 6.54, "highest_NQR_line_MHz": 1.96}, "O3": {"Vzz_1e21_V_per_m2": -10.0, "asymmetry": 0.91, "isotope": "17O", "quadrupole_coupling_size_MHz": 6.22, "highest_NQR_line_MHz": 1.67}, "O4": {"Vzz_1e21_V_per_m2": -12.1, "asymmetry": 0.6, "isotope": "17O", "quadrupole_coupling_size_MHz": 7.5, "highest_NQR_line_MHz": 2.12}, "N1": {"Vzz_1e21_V_per_m2": 2.98, "asymmetry": 0.81, "Vzz_axis": "at 86° to the line to its nearest atom, an H", "isotope": "14N", "quadrupole_coupling_size_MHz": 1.47, "highest_NQR_line_MHz": 1.4}, "N2": {"Vzz_1e21_V_per_m2": -8.57, "asymmetry": 0.33, "Vzz_axis": "at 81° to the line to its nearest atom, an H", "isotope": "14N", "quadrupole_coupling_size_MHz": 4.24, "highest_NQR_line_MHz": 3.52}, "N3": {"Vzz_1e21_V_per_m2": -6.9, "asymmetry": 0.42, "Vzz_axis": "at 86° to the line to its nearest atom, an H", "isotope": "14N", "quadrupole_coupling_size_MHz": 3.41, "highest_NQR_line_MHz": 2.91}}}, "ground_state": {"method": "r²SCAN+rVV10", "program": "dft", "energy_above_hull_meV_per_atom": 138, "magnetic_order": "none"}, "notes_on_the_results": {"notes": ["By Löwdin's projections, N1's p orbital along the axis of Vzz holds 1.18 electrons, and the two across it 1.39 each on average; N2's p orbital along the axis of Vzz holds 1.72 electrons, and the two across it 1.27 each on average; N3's p orbital along the axis of Vzz holds 1.65 electrons, and the two across it 1.29 each on average. These counts move charge from anions to cations, so they compare only between sites with like neighbours, and to about 0.03 electron. In our tests such counts followed large changes of a gradient, but not always those of about 10%.", "Where the asymmetry is near 1, Vzz's sign and axis say little.", "The remaining notes are on the crystal's structure and ground state.", "Its volume ends 6% smaller than in the measured structure from which it began. The calculation leaves out thermal and zero-point expansion."]}, "run_times": {"this_property": ["r²SCAN+rVV10 single point with electric field gradients (52 atoms, 96 k-points): 25 s on 16 vCPUs (AMD EPYC).", "r²SCAN+rVV10 single point (52 atoms, 96 k-points): 54 s on 16 vCPUs (AMD EPYC).", "Together these used 21 vCPU-minutes."]}}